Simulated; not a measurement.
{"material": "amorphous Dy₀.₇Ta₀.₃O₁.₅₄N₀.₁₇ on GaAs", "family": "amorphous insulators on silicon, germanium and other cubic channels", "design": {"channel": "GaAs", "host": "Dy", "guest": "Ta", "share": 0.3, "nitrogen": 0.1}, "what": "one periodic stack of amorphous Dy₀.₇Ta₀.₃O₁.₅₄N₀.₁₇ and GaAs(001), with two interfaces", "formula": "Dy33Ga48Ta14As40N9O83", "method": "A stack is periodic, with two abrupt interfaces on GaAs(001), and has no native oxide, interlayer, hydrogen or fixed charge. Both of the channel's faces end in Ga. The insulator has just enough extra anions to take the electrons of the faces' cut bonds. The insulator was melted and quenched between the faces by the learned potential PET-MAD, with every mass set to 25 u, under restraints that keep the channel whole, its back bonds free of anions, the anions apart and the film unpolarised. Then r²SCAN relaxed it for up to about eight steps at one k-point, with the channel's inner planes held, and lined up the two sides by the potentials at their atoms. The insulator's edges are medians over 6 cells of the glass alone, which PET-MAD quenched and r²SCAN relaxed. They are from PBE0 with 1/ε∞ of exact exchange, in one snapshot of PET-MAD's zero-point and 300 K vibrations. The channel's edges are HSE06's at r²SCAN's lattice, with the valence edge raised as spin–orbit coupling raises r²SCAN's. The code is our DFT code, but for the channel's lattice and spin–orbit shift and the glass's ε∞, which are VASP's.", "check_against_measurements": {"summary": "This method failed its check, against internal photoemission from one group on 12 channels and photoemission from seven groups on silicon. Between channels, a change in the insulator's conduction edge over the channel's valence edge was 0.68 eV off (root mean square), where 0.5 was allowed and predicting no change gives 0.70. A change of insulator was 0.69 eV off for electrons, against 0.64, and 0.87 for holes, against 0.92. Without silica, both were about twice as far off as predicting no change. Against internal photoemission, the conduction edges of insulators other than silica lay 0.5 eV too low on silicon, on average, and 0.5 eV too high on germanium. Barriers for holes were 0.7 eV too high on average, and Al₂O₃'s and HfO₂'s on silicon 0.9 to 2.3 eV too high. Nine of the alloy channels weren't compared, SiGe among them. The channel's gap, which the barrier for electrons subtracts, is unchecked, as are the density, the permittivity and the bonds.", "properties": {}}, "known_limit": "Where our DFT code holds a lanthanide's 4f shell in the core, it uses pslibrary's PAW files with an added f projector. That projector was set by agreement with VASP, so a repeat in VASP isn't wholly independent.", "caveats": ["The potential feels no long-range field, and it sets where the ions near the interface end up, and so the interface's dipole. Melting eight pairs again in r²SCAN moved their mean barriers by up to 0.7 eV, and the standard errors leave that out.", "A stack has a gap if r²SCAN gives it over 0.3 eV at its one k-point. The others are averaged in, and the mean is unsound if they are the majority.", "The learned potential treated Dy as Y. DFT has Dy with its 4f shell in the core, so the edges leave out any 4f levels.", "By our own rule, a cell is partly crystallised if its cations' strongest Bragg peak is over half a perfect crystal's. Glassy ones have 0.15 to 0.4 of it, and some lie between.", "The hybrid's gaps of these glasses can miss those of real films by about 2 eV either way. Silica's is 9.9 eV against a measured 8.9 (Afanas'ev and Stesmans, 2000)."], "this_stack": {"electron_barrier_ev": 1.56, "hole_barrier_ev": 2.504, "r2scan_gap_at_one_k_point_ev": 1.688}, "mean_of_all_stacks": {"electron_barrier_ev": 1.532, "hole_barrier_ev": 2.531, "percent_with_a_gap": 100.0}, "partly_crystallised": false, "strongest_bragg_peak_of_the_cations": 0.262, "mean_atom_of_the_channel_faces": {"bonds_to_insulator_anions": 2.0, "bonds_to_insulator_cations": 0.062, "bonds_along_the_face": 0.0, "share_with_under_four_bonds": 0.0}, "largest_force_left_ev_angstrom": 0.135, "quench_ps": 13.8, "structure_from_learned_potential": {"lattice_angstrom": [[11.336, 0.0, 0.0], [0.0, 11.336, 0.0], [0.0, 0.0, 32.24]], "sites_fractional": [["Ga", 0.9813, 0.0304, 0.4428], ["Ga", 0.2992, 0.2645, 0.4494], ["Ga", 0.0527, 0.5616, 0.4453], ["Ga", 0.2555, 0.7574, 0.4155], ["Ga", 0.469, 0.9541, 0.4472], ["Ga", 0.7604, 0.2729, 0.4474], ["Ga", 0.4804, 0.4963, 0.4312], ["Ga", 0.7119, 0.7152, 0.4343], ["As", 0.1324, 0.3773, 0.4063], ["As", 0.3844, 0.1191, 0.4008], ["As", 0.1095, 0.8982, 0.3939], ["As", 0.3785, 0.6194, 0.3822], ["As", 0.629, 0.3755, 0.3976], ["As", 0.8655, 0.1436, 0.3959], ["As", 0.6188, 0.8751, 0.3971], ["As", 0.8821, 0.6243, 0.3982], ["Ga", 0.0054, 0.2591, 0.3548], ["Ga", 0.2511, 0.0086, 0.3524], ["Ga", 0.9966, 0.7551, 0.3519], ["Ga", 0.2403, 0.4886, 0.3509], ["Ga", 0.5041, 0.2468, 0.3535], ["Ga", 0.7505, 0.0026, 0.353], ["Ga", 0.507, 0.7552, 0.3483], ["Ga", 0.7533, 0.5, 0.3525], ["As", 0.125, 0.125, 0.3077], ["As", 0.375, 0.375, 0.3077], ["As", 0.125, 0.625, 0.3077], ["As", 0.375, 0.875, 0.3077], ["As", 0.625, 0.125, 0.3077], ["As", 0.875, 0.375, 0.3077], ["As", 0.625, 0.625, 0.3077], ["As", 0.875, 0.875, 0.3077], ["Ga", 0.0, 0.0, 0.2637], ["Ga", 0.25, 0.25, 0.2637], ["Ga", 0.0, 0.5, 0.2637], ["Ga", 0.25, 0.75, 0.2637], ["Ga", 0.5, 0.0, 0.2637], ["Ga", 0.75, 0.25, 0.2637], ["Ga", 0.5, 0.5, 0.2637], ["Ga", 0.75, 0.75, 0.2637], ["As", 0.125, 0.375, 0.2198], ["As", 0.375, 0.125, 0.2198], ["As", 0.125, 0.875, 0.2198], ["As", 0.375, 0.625, 0.2198], ["As", 0.625, 0.375, 0.2198], ["As", 0.875, 0.125, 0.2198], ["As", 0.625, 0.875, 0.2198], ["As", 0.875, 0.625, 0.2198], ["Ga", 0.0, 0.25, 0.1758], ["Ga", 0.25, 0.0, 0.1758], ["Ga", 0.0, 0.75, 0.1758], ["Ga", 0.25, 0.5, 0.1758], ["Ga", 0.5, 0.25, 0.1758], ["Ga", 0.75, 0.0, 0.1758], ["Ga", 0.5, 0.75, 0.1758], ["Ga", 0.75, 0.5, 0.1758], ["As", 0.125, 0.125, 0.1319], ["As", 0.375, 0.375, 0.1319], ["As", 0.125, 0.625, 0.1319], ["As", 0.375, 0.875, 0.1319], ["As", 0.625, 0.125, 0.1319], ["As", 0.875, 0.375, 0.1319], ["As", 0.625, 0.625, 0.1319], ["As", 0.875, 0.875, 0.1319], ["Ga", 0.0004, 0.0027, 0.0885], ["Ga", 0.2524, 0.2478, 0.0871], ["Ga", 0.9947, 0.5031, 0.0885], ["Ga", 0.2532, 0.7513, 0.0876], ["Ga", 0.503, 0.9988, 0.0864], ["Ga", 0.7477, 0.2537, 0.0863], ["Ga", 0.4977, 0.5024, 0.0841], ["Ga", 0.7509, 0.7493, 0.0903], ["As", 0.1151, 0.3738, 0.0454], ["As", 0.3804, 0.1266, 0.0403], ["As", 0.1253, 0.8768, 0.0451], ["As", 0.3759, 0.64, 0.0394], ["As", 0.6227, 0.3708, 0.0386], ["As", 0.8847, 0.1357, 0.0435], ["As", 0.6347, 0.8705, 0.0449], ["As", 0.8683, 0.6259, 0.0441], ["Ga", 0.0187, 0.242, 0.9948], ["Ga", 0.2325, 0.0167, 0.002], ["Ga", 0.9817, 0.7695, 0.0043], ["Ga", 0.246, 0.4927, 0.0057], ["Ga", 0.471, 0.274, 0.992], ["Ga", 0.7845, 0.9839, 0.0067], ["Ga", 0.5351, 0.7386, 0.9941], ["Ga", 0.7286, 0.5187, 0.9976], ["N", 0.4694, 0.2629, 0.9335], ["O", 0.3939, 0.3534, 0.7361], ["Dy", 0.5816, 0.7312, 0.69], ["Dy", 0.9987, 0.522, 0.9331], ["O", 0.3296, 0.4834, 0.8571], ["Dy", 0.6414, 0.5785, 0.7942], ["Dy", 0.9436, 0.0529, 0.6112], ["O", 0.8875, 0.1939, 0.5568], ["O", 0.8877, 0.885, 0.9782], ["Ta", 0.4443, 0.3564, 0.6212], ["Ta", 0.5841, 0.6482, 0.5143], ["Dy", 0.4172, 0.3881, 0.8038], ["O", 0.7776, 0.6176, 0.6392], ["Dy", 0.1816, 0.0282, 0.53], ["N", 0.5314, 0.0131, 0.8876], ["Ta", 0.0794, 0.5707, 0.7195], ["Dy", 0.3814, 0.8723, 0.9077], ["O", 0.5791, 0.6189, 0.4525], ["O", 0.8129, 0.493, 0.9487], ["O", 0.3194, 0.8871, 0.5339], ["O", 0.7675, 0.9805, 0.8741], ["O", 0.3824, 0.4052, 0.4666], ["O", 0.1836, 0.6083, 0.7601], ["O", 0.5894, 0.0571, 0.707], ["O", 0.4144, 0.239, 0.8448], ["O", 0.4701, 0.3307, 0.5614], ["Dy", 0.8398, 0.1701, 0.9076], ["O", 0.7262, 0.7404, 0.492], ["O", 0.6331, 0.5037, 0.528], ["O", 0.6826, 0.3775, 0.6089], ["Dy", 0.3655, 0.4596, 0.9246], ["Dy", 0.6319, 0.9106, 0.8247], ["O", 0.6003, 0.3817, 0.7819], ["O", 0.6421, 0.1332, 0.5683], ["O", 0.6256, 0.5858, 0.7277], ["O", 0.0756, 0.5569, 0.6046], ["O", 0.091, 0.0288, 0.7998], ["Dy", 0.7722, 0.3054, 0.8078], ["Dy", 0.719, 0.3271, 0.5445], ["O", 0.303, 0.4577, 0.596], ["O", 0.5297, 0.2514, 0.6572], ["O", 0.9654, 0.9377, 0.7245], ["O", 0.594, 0.8726, 0.6332], ["O", 0.7726, 0.3957, 0.6872], ["O", 0.6748, 0.2467, 0.8712], ["O", 0.2572, 0.9656, 0.948], ["Dy", 0.3401, 0.724, 0.7583], ["O", 0.6655, 0.2121, 0.49], ["O", 0.2649, 0.7433, 0.8303], ["O", 0.7383, 0.735, 0.8175], ["N", 0.5267, 0.8568, 0.9536], ["O", 0.4108, 0.646, 0.5166], ["Dy", 0.9124, 0.0213, 0.8273], ["O", 0.7959, 0.0876, 0.6543], ["O", 0.3022, 0.1767, 0.499], ["O", 0.6, 0.7469, 0.5618], ["O", 0.1162, 0.9515, 0.5915], ["Dy", 0.1521, 0.0943, 0.914], ["Ta", 0.9216, 0.7999, 0.6988], ["O", 0.9442, 0.6844, 0.7431], ["N", 0.0974, 0.4001, 0.5358], ["O", 0.1403, 0.2429, 0.7291], ["O", 0.9888, 0.0207, 0.8998], ["O", 0.8087, 0.4923, 0.8146], ["O", 0.1726, 0.4825, 0.6814], ["O", 0.2428, 0.9725, 0.8651], ["Ta", 0.4075, 0.6413, 0.8535], ["O", 0.0695, 0.7067, 0.6784], ["O", 0.1323, 0.179, 0.5785], ["O", 0.898, 0.2034, 0.8456], ["O", 0.2933, 0.7581, 0.615], ["O", 0.4858, 0.792, 0.8489], ["Ta", 0.8071, 0.4533, 0.6331], ["Dy", 0.4682, 0.1478, 0.5353], ["Ta", 0.1737, 0.8889, 0.8222], ["O", 0.7683, 0.9835, 0.7865], ["O", 0.108, 0.8582, 0.5038], ["Dy", 0.232, 0.0821, 0.6274], ["O", 0.3796, 0.4101, 0.9902], ["Ta", 0.003, 0.5435, 0.5512], ["O", 0.927, 0.8517, 0.6405], ["O", 0.7601, 0.8256, 0.7022], ["O", 0.3916, 0.7007, 0.696], ["N", 0.1852, 0.6594, 0.4562], ["Dy", 0.7279, 0.0335, 0.5156], ["O", 0.5407, 0.9935, 0.4966], ["O", 0.5597, 0.559, 0.864], ["O", 0.0224, 0.7031, 0.954], ["O", 0.4079, 0.0479, 0.5937], ["O", 0.9124, 0.6312, 0.8839], ["O", 0.9747, 0.2799, 0.9408], ["O", 0.1827, 0.6427, 0.5412], ["Dy", 0.0936, 0.7624, 0.6091], ["O", 0.5034, 0.8487, 0.7451], ["O", 0.8668, 0.9571, 0.4734], ["Dy", 0.929, 0.8274, 0.9112], ["Ta", 0.6478, 0.9373, 0.9243], ["O", 0.9849, 0.4501, 0.7384], ["Dy", 0.7631, 0.7876, 0.6028], ["O", 0.9377, 0.709, 0.5673], ["Dy", 0.312, 0.5932, 0.6492], ["O", 0.0197, 0.83, 0.8381], ["O", 0.1353, 0.1362, 0.9797], ["Dy", 0.9471, 0.2938, 0.7044], ["N", 0.2911, 0.2745, 0.6467], ["Dy", 0.7795, 0.0386, 0.7231], ["Dy", 0.134, 0.3642, 0.6117], ["O", 0.6171, 0.6129, 0.9688], ["Dy", 0.7129, 0.6065, 0.9044], ["O", 0.3711, 0.664, 0.9104], ["Dy", 0.917, 0.7979, 0.5082], ["O", 0.1893, 0.4914, 0.9499], ["O", 0.0532, 0.1256, 0.4863], ["O", 0.7364, 0.7911, 0.914], ["O", 0.9531, 0.3595, 0.6393], ["O", 0.9707, 0.6018, 0.4946], ["Dy", 0.909, 0.6577, 0.8148], ["O", 0.7229, 0.0572, 0.9567], ["O", 0.0715, 0.0953, 0.6667], ["Ta", 0.5218, 0.1878, 0.8844], ["N", 0.327, 0.0879, 0.7118], ["Ta", 0.245, 0.7538, 0.5032], ["Ta", 0.9944, 0.2621, 0.5179], ["Ta", 0.2913, 0.2563, 0.7056], ["Dy", 0.3084, 0.4724, 0.5295], ["Dy", 0.438, 0.8494, 0.5865], ["O", 0.8647, 0.4642, 0.5692], ["O", 0.8381, 0.2071, 0.7498], ["O", 0.245, 0.8956, 0.7661], ["Dy", 0.5841, 0.4064, 0.7072], ["N", 0.8806, 0.3274, 0.4839], ["O", 0.8296, 0.9281, 0.5615], ["O", 0.3505, 0.8396, 0.4551], ["N", 0.4848, 0.4927, 0.6511], ["Ta", 0.4657, 0.0103, 0.7403], ["Dy", 0.1324, 0.0405, 0.733], ["O", 0.439, 0.5904, 0.7936], ["O", 0.5075, 0.0544, 0.7918], ["Dy", 0.6111, 0.0829, 0.6337]]}, "structure_after_r2scan": {"lattice_angstrom": [[11.336, 0.0, 0.0], [0.0, 11.336, 0.0], [0.0, 0.0, 32.24]], "sites_fractional": [["Ga", 0.9776, 0.019, 0.4422], ["Ga", 0.2993, 0.2564, 0.4514], ["Ga", 0.049, 0.5548, 0.4464], ["Ga", 0.2506, 0.7465, 0.4172], ["Ga", 0.4674, 0.9426, 0.4473], ["Ga", 0.7505, 0.2593, 0.448], ["Ga", 0.4763, 0.4909, 0.4319], ["Ga", 0.7099, 0.7091, 0.4356], ["As", 0.1313, 0.3721, 0.4072], ["As", 0.3845, 0.1139, 0.4018], ["As", 0.1098, 0.8919, 0.3946], ["As", 0.3767, 0.6155, 0.3825], ["As", 0.6256, 0.3707, 0.3984], ["As", 0.8625, 0.1376, 0.3959], ["As", 0.6181, 0.8687, 0.3975], ["As", 0.8805, 0.6214, 0.3989], ["Ga", 0.0034, 0.2562, 0.3553], ["Ga", 0.2501, 0.0062, 0.353], ["Ga", 0.9942, 0.7524, 0.3521], ["Ga", 0.2373, 0.4851, 0.3512], ["Ga", 0.5012, 0.2439, 0.3537], ["Ga", 0.7479, 0.9991, 0.3531], ["Ga", 0.5047, 0.7527, 0.3485], ["Ga", 0.7512, 0.4974, 0.3531], ["As", 0.125, 0.125, 0.3077], ["As", 0.375, 0.375, 0.3077], ["As", 0.125, 0.625, 0.3077], ["As", 0.375, 0.875, 0.3077], ["As", 0.625, 0.125, 0.3077], ["As", 0.875, 0.375, 0.3077], ["As", 0.625, 0.625, 0.3077], ["As", 0.875, 0.875, 0.3077], ["Ga", 0.0, 0.0, 0.2637], ["Ga", 0.25, 0.25, 0.2637], ["Ga", 0.0, 0.5, 0.2637], ["Ga", 0.25, 0.75, 0.2637], ["Ga", 0.5, 0.0, 0.2637], ["Ga", 0.75, 0.25, 0.2637], ["Ga", 0.5, 0.5, 0.2637], ["Ga", 0.75, 0.75, 0.2637], ["As", 0.125, 0.375, 0.2198], ["As", 0.375, 0.125, 0.2198], ["As", 0.125, 0.875, 0.2198], ["As", 0.375, 0.625, 0.2198], ["As", 0.625, 0.375, 0.2198], ["As", 0.875, 0.125, 0.2198], ["As", 0.625, 0.875, 0.2198], ["As", 0.875, 0.625, 0.2198], ["Ga", 0.0, 0.25, 0.1758], ["Ga", 0.25, 0.0, 0.1758], ["Ga", 0.0, 0.75, 0.1758], ["Ga", 0.25, 0.5, 0.1758], ["Ga", 0.5, 0.25, 0.1758], ["Ga", 0.75, 0.0, 0.1758], ["Ga", 0.5, 0.75, 0.1758], ["Ga", 0.75, 0.5, 0.1758], ["As", 0.125, 0.125, 0.1319], ["As", 0.375, 0.375, 0.1319], ["As", 0.125, 0.625, 0.1319], ["As", 0.375, 0.875, 0.1319], ["As", 0.625, 0.125, 0.1319], ["As", 0.875, 0.375, 0.1319], ["As", 0.625, 0.625, 0.1319], ["As", 0.875, 0.875, 0.1319], ["Ga", 0.0014, 0.0011, 0.0883], ["Ga", 0.2529, 0.2462, 0.0868], ["Ga", 0.996, 0.5012, 0.0884], ["Ga", 0.2529, 0.7507, 0.0873], ["Ga", 0.503, 0.9982, 0.0866], ["Ga", 0.7492, 0.252, 0.0862], ["Ga", 0.4979, 0.5007, 0.0842], ["Ga", 0.7514, 0.7489, 0.0903], ["As", 0.1138, 0.3692, 0.045], ["As", 0.3799, 0.1234, 0.0402], ["As", 0.1238, 0.8741, 0.0444], ["As", 0.3754, 0.6364, 0.0394], ["As", 0.6221, 0.3675, 0.0391], ["As", 0.886, 0.1333, 0.043], ["As", 0.6338, 0.8696, 0.0451], ["As", 0.8683, 0.6235, 0.0447], ["Ga", 0.0217, 0.2358, 0.9931], ["Ga", 0.233, 0.0123, 0.0013], ["Ga", 0.9794, 0.7656, 0.0037], ["Ga", 0.2474, 0.4868, 0.0058], ["Ga", 0.4724, 0.269, 0.9919], ["Ga", 0.7842, 0.9812, 0.0065], ["Ga", 0.5356, 0.7331, 0.9952], ["Ga", 0.7291, 0.5152, 0.999], ["N", 0.4712, 0.2541, 0.9333], ["O", 0.3976, 0.3281, 0.7361], ["Dy", 0.5735, 0.7008, 0.687], ["Dy", 0.9956, 0.5144, 0.9332], ["O", 0.3307, 0.4684, 0.8566], ["Dy", 0.644, 0.5604, 0.7935], ["Dy", 0.939, 0.0368, 0.6098], ["O", 0.8829, 0.1783, 0.5562], ["O", 0.8843, 0.88, 0.9777], ["Ta", 0.4492, 0.3367, 0.6199], ["Ta", 0.5825, 0.6367, 0.5154], ["Dy", 0.4178, 0.3717, 0.8026], ["O", 0.777, 0.5951, 0.6403], ["Dy", 0.1731, 0.0246, 0.5295], ["N", 0.5339, 0.0027, 0.8879], ["Ta", 0.0786, 0.5436, 0.7186], ["Dy", 0.3836, 0.8563, 0.9079], ["O", 0.5755, 0.6129, 0.4537], ["O", 0.8121, 0.4877, 0.9503], ["O", 0.3149, 0.8878, 0.5349], ["O", 0.7749, 0.9678, 0.8748], ["O", 0.3769, 0.4013, 0.4679], ["O", 0.1829, 0.5778, 0.7597], ["O", 0.5897, 0.0356, 0.7085], ["O", 0.4183, 0.2247, 0.8449], ["O", 0.4947, 0.2963, 0.5634], ["Dy", 0.8449, 0.1588, 0.907], ["O", 0.7246, 0.7318, 0.4933], ["O", 0.6264, 0.4901, 0.529], ["O", 0.6807, 0.3522, 0.6116], ["Dy", 0.3609, 0.4499, 0.9243], ["Dy", 0.636, 0.895, 0.8269], ["O", 0.6028, 0.3635, 0.7821], ["O", 0.6418, 0.1026, 0.569], ["O", 0.6242, 0.5632, 0.7272], ["O", 0.0793, 0.5379, 0.6033], ["O", 0.0969, 0.015, 0.7998], ["Dy", 0.7802, 0.2901, 0.8045], ["Dy", 0.7037, 0.3081, 0.5458], ["O", 0.3099, 0.433, 0.5908], ["O", 0.5248, 0.2325, 0.6594], ["O", 0.9662, 0.9117, 0.7254], ["O", 0.5899, 0.8528, 0.634], ["O", 0.7737, 0.3698, 0.6883], ["O", 0.6786, 0.2327, 0.8711], ["O", 0.2602, 0.9553, 0.9479], ["Dy", 0.3346, 0.6984, 0.7565], ["O", 0.6605, 0.1902, 0.4903], ["O", 0.2678, 0.726, 0.8298], ["O", 0.7388, 0.7176, 0.8184], ["N", 0.5281, 0.8516, 0.9549], ["O", 0.4086, 0.6457, 0.5199], ["Dy", 0.9156, 0.0107, 0.8254], ["O", 0.7923, 0.0637, 0.6539], ["O", 0.301, 0.1648, 0.5001], ["O", 0.6045, 0.7318, 0.5634], ["O", 0.1117, 0.9357, 0.5916], ["Dy", 0.1596, 0.0802, 0.9119], ["Ta", 0.9215, 0.7747, 0.6986], ["O", 0.9466, 0.6591, 0.7431], ["N", 0.0913, 0.3879, 0.5344], ["O", 0.147, 0.222, 0.7283], ["O", 0.9926, 0.0119, 0.8994], ["O", 0.8135, 0.4761, 0.8125], ["O", 0.1731, 0.4585, 0.6797], ["O", 0.2452, 0.9525, 0.865], ["Ta", 0.4097, 0.626, 0.8526], ["O", 0.0663, 0.6797, 0.6772], ["O", 0.1314, 0.1609, 0.5795], ["O", 0.9005, 0.191, 0.8446], ["O", 0.2935, 0.7439, 0.6158], ["O", 0.4889, 0.7769, 0.8505], ["Ta", 0.8061, 0.4302, 0.6346], ["Dy", 0.4649, 0.1185, 0.5371], ["Ta", 0.1751, 0.8718, 0.8212], ["O", 0.7685, 0.9652, 0.7869], ["O", 0.1038, 0.853, 0.5035], ["Dy", 0.2294, 0.0593, 0.6279], ["O", 0.3809, 0.4041, 0.9906], ["Ta", 0.9928, 0.528, 0.5522], ["O", 0.9296, 0.8335, 0.6411], ["O", 0.7593, 0.7993, 0.701], ["O", 0.3845, 0.663, 0.6953], ["N", 0.1845, 0.6487, 0.4591], ["Dy", 0.7251, 0.0136, 0.5154], ["O", 0.539, 0.9706, 0.4978], ["O", 0.5623, 0.5449, 0.8632], ["O", 0.0178, 0.6962, 0.9538], ["O", 0.4112, 0.0268, 0.5971], ["O", 0.9083, 0.6205, 0.884], ["O", 0.9721, 0.2774, 0.9403], ["O", 0.1782, 0.6428, 0.5428], ["Dy", 0.0919, 0.7456, 0.6088], ["O", 0.4956, 0.8205, 0.7392], ["O", 0.8668, 0.9429, 0.4732], ["Dy", 0.9247, 0.82, 0.9099], ["Ta", 0.6481, 0.9301, 0.925], ["O", 0.9855, 0.421, 0.7361], ["Dy", 0.7634, 0.7721, 0.6054], ["O", 0.9331, 0.6914, 0.569], ["Dy", 0.3059, 0.5695, 0.6454], ["O", 0.0208, 0.8166, 0.8376], ["O", 0.138, 0.1307, 0.9772], ["Dy", 0.9538, 0.2627, 0.7018], ["N", 0.2927, 0.254, 0.6446], ["Dy", 0.7806, 0.0116, 0.722], ["Dy", 0.1352, 0.3431, 0.6094], ["O", 0.618, 0.6085, 0.9703], ["Dy", 0.7102, 0.5978, 0.905], ["O", 0.3739, 0.6488, 0.9104], ["Dy", 0.9155, 0.7858, 0.5097], ["O", 0.1871, 0.4818, 0.9503], ["O", 0.0462, 0.1188, 0.4854], ["O", 0.733, 0.7822, 0.9139], ["O", 0.9536, 0.3396, 0.6383], ["O", 0.9658, 0.5905, 0.4958], ["Dy", 0.9094, 0.6428, 0.8148], ["O", 0.7233, 0.0531, 0.9564], ["O", 0.0648, 0.0817, 0.6671], ["Ta", 0.5256, 0.1777, 0.8846], ["N", 0.3262, 0.0647, 0.7091], ["Ta", 0.2424, 0.7537, 0.5045], ["Ta", 0.983, 0.2528, 0.5166], ["Ta", 0.2963, 0.2343, 0.7035], ["Dy", 0.2872, 0.4773, 0.5259], ["Dy", 0.4382, 0.8304, 0.5856], ["O", 0.8587, 0.4446, 0.5701], ["O", 0.8489, 0.1775, 0.7497], ["O", 0.2421, 0.8726, 0.7646], ["Dy", 0.5837, 0.384, 0.707], ["N", 0.8681, 0.3186, 0.4843], ["O", 0.8325, 0.9096, 0.562], ["O", 0.346, 0.8312, 0.4562], ["N", 0.485, 0.4744, 0.6498], ["Ta", 0.4626, 0.9826, 0.7388], ["Dy", 0.1324, 0.0223, 0.7326], ["O", 0.4414, 0.5738, 0.7932], ["O", 0.5016, 0.0187, 0.7915], ["Dy", 0.6046, 0.061, 0.6345]]}, "definitions": "The barrier for holes is the channel's valence edge less the insulator's, and that for electrons is the insulator's conduction edge less the channel's. By our own rule, the glass's valence edge passes over one filled level for every 20 anions, which in oxides usually puts it 0.2 to 0.7 eV under the highest, and with nitrogen can put it further. Its conduction edge passes over up to as many empty levels that are spread over fewer than ten atoms.", "run_times": ["r²SCAN and HSE06 on the channel's crystal in our DFT code (8 atoms): 46 s on 16 vCPUs (Intel Xeon).", "melt, quench and vibrations of the glass with PET-MAD, 6 runs (98 atoms): 802 to 1,254 s each on 4 vCPUs (Intel Xeon).", "r²SCAN relaxation of the glass in our DFT code, 6 runs (98 atoms): 187 to 1,142 s each on 16 vCPUs (AMD EPYC, Intel Xeon).", "levels of the glass in our DFT code, once with HSE06 and twice with dielectric-dependent PBE0, 6 runs (98 atoms): 209 to 432 s each on 16 vCPUs (AMD EPYC, Intel Xeon).", "melt and quench of the insulator on the channel with PET-MAD, 10 runs (227 atoms): 581 to 1,130 s each on 16 vCPUs (AMD EPYC, Intel Xeon).", "r²SCAN relaxation of the stack in our DFT code, 10 runs (227 atoms): 309 to 1,082 s each on 16 vCPUs (AMD EPYC, Intel Xeon)."]}